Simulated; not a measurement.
{"formula": "Sc3Ru2Zn", "space_group": "P4/mmm", "property": "Bader charges", "method": {"name": "r²SCAN, with Bader's analysis of the density", "program": "our DFT code", "known_error": "In our tests on over 100 crystals, our DFT code's and VASP's mean charges of an element differed by 0.01 e in the median, and by about 0.3 e at most, in perchlorates, where our DFT code's match a calculation with all the electrons."}, "notes": ["A Bader charge is not an oxidation state: in a salt it's usually smaller, and in an alloy it also counts how the atoms share the space.", "Our own script averages the atoms' charges, and gives any maximum of the density on a bond between two like atoms of a non-metal or metalloid to those atoms.", "Electrons between the atoms, as in an electride, count as an atom's unless the density has a maximum there."], "values": {"mean_charges_e": {"Sc": 1.48, "Ru": -1.69, "Zn": -1.07}, "mean_basin_volumes_Å3": {"Sc": 10.7, "Ru": 23.9, "Zn": 22.7}}, "structure": {"cell": {"a": 3.243, "c": 9.749}, "sites": [["Sc", "1a", 0, 0, 0], ["Sc", "2g", 0, 0, 0.3168], ["Ru", "2h", 0.5, 0.5, 0.1666], ["Zn", "1d", 0.5, 0.5, 0.5]], "relaxed_in": "r²SCAN", "starting_structure": "a calculated one, made by putting other elements into a structure from the Materials Project or the Crystallography Open Database and relaxing it with the learned potential PET-OMat"}, "ground_state": {"method": "r²SCAN", "program": "our DFT code", "energy_above_hull_meV_per_atom": 1, "magnetic_order": "none"}, "run_times": {"this_property": ["Our DFT code, r²SCAN single point with Bader charges (6 atoms, 864 k-points): 11 s on 4 vCPUs (AMD EPYC)."]}}